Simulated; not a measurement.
{"formula": "SrPtSbO6", "space_group": "P312", "property": "optical response and colour of a metal", "method": {"name": "r²SCAN", "program": "dft", "known_error": "In our tests on 21 metals, its reflectance near 633 nm missed the measured one by 4 percentage points in the median, but by 19 to 28 in copper, TiN and AuAl₂, and in an earlier test by 38 in VN."}, "notes": ["The spectrum is that of independent particles, without local fields or spin–orbit coupling. The free electrons' damping isn't calculated, but taken as 0.1 eV. The transitions between bands are smeared by 0.1 eV, and their lifetimes, which would smooth peaks and dips, are left out.", "A reflectance is a flat surface's at normal incidence, and the colour is that of its mirror reflection in daylight. They and ε are means over polarisations. The film is free-standing and has that mean ε, and the sunlight is AM1.5G. The sphere is far smaller than the wavelength, and a value for a range is a mean over photon energy. The dip is the lowest clear local minimum from 390 to 750 nm, and its place is only rough.", "These are the figures of the magnetic order that is given, and can change much with that order. The plasma energy and colour can be far off if the moments are false.", "The lowest plasmon is taken as the first energy at which ε₁ rises through zero with an ε₂ under 2, or under 5 if that zero is sharp. The strongest peak of energy loss can lie far higher.", "The remaining notes are on the crystal's structure and ground state.", "Without a U, r²SCAN can turn an insulating oxide or halide with moments into a metal.", "r²SCAN can give a metal moments that are too large, or that the real one lacks, and can choose the wrong order."], "caution": "The crystal's structure or ground state is in some doubt; see the notes after the results.", "values": {"unscreened_plasma_energy_of_free_electrons_eV": 0.93, "least_unscreened_plasma_energy_over_polarisations_eV": 0.82, "polarisation_of_plasmon_and_onset": "across c", "lowest_plasmon_eV": 0.91, "interband_onset_eV": null, "width_of_clear_window_above_plasmon_eV": 0.23, "reflectance_percent": {"450 nm": 12, "550 nm": 10, "633 nm": 10, "650 nm": 11}, "permittivity_at_633_nm": {"ε1": 3.1, "ε2": 1.1}, "dip_in_reflectance": {"wavelength_nm": 610, "reflectance_percent": 9}, "interband_ε2": {"0.5 eV": 7.1, "0.75 eV": 1.8, "1 eV": 0.08, "1.25 eV": 2.5, "1.5 eV": 1.8, "2 eV": 0.9, "3 eV": 0.28, "5 eV": 4.7}, "colour_CIELAB": {"L*": 38, "a*": 0, "b*": -5, "C*": 5}, "sunlight_absorbed_by_an_opaque_piece_percent": 85, "daylight_through_a_10_nm_film_percent": 92, "width_of_hyperbolic_range_eV": 0.21, "absorption_of_a_small_sphere_in_water_um2_per_um3": {"400 to 700 nm": 3.0, "700 to 1350 nm": 4.5}, "mean_interband_ε2_from_800_to_2500_nm": 2.1}, "structure": {"cell": {"a": 5.263, "c": 5.395}, "sites": [["Sr", "1a", 0, 0, 0], ["Pt", "1d", "1/3", "2/3", 0.5], ["Sb", "1f", "2/3", "1/3", 0.5], ["O", "6l", 0.0024, 0.3713, 0.2982]], "relaxed_in": "r²SCAN", "starting_structure": "a calculated one from the Alexandria database"}, "ground_state": {"method": "r²SCAN", "program": "dft", "energy_above_hull_meV_per_atom": 51, "magnetic_order": "ferromagnetic"}, "notes_on_the_results": {"notes": ["The free electrons' plasma energy is 0.93 eV (1.0 across c and 0.8 along c). The plasmon is given for light polarised across c, where the crystal conducts best. With the transitions between bands, the lowest plasmon lies at 0.91 eV, where that polarisation's ε₁ rises through zero and ε₂, with the free electrons' part, is 0.43. By axis, the lowest plasmons are: 0.91 eV across c and 0.54 eV along c.", "Up to 8 eV, the mean ε₂ of the transitions between bands has local peaks of 2.7 at 1.4 eV, 1.5 at 3.7 eV and 7.0 at 6.2 eV. For light polarised across c, the ε₂ of the transitions between bands is already over 1 at 0.3 eV, the lowest energy that is looked at, so no onset is given. But it falls under 1 higher up. Counting only energies below 5 eV, it stays there longest from 1.66 eV, and that stretch ends at 3.34 eV. It stays under 1 from the plasmon up to 1.14 eV, which is a clear window of 0.23 eV.", "Between 0.5 and 5 eV, a small sphere of it in water absorbs with its most prominent peak at 0.79 eV, where its cross-section for each volume is 24 μm² per μm³ and ε is −2.7 + 1.9i for the polarisation that absorbs most. The sphere's plasmon needs ε₁ near −3.5 and a small ε₂.", "From 0.67 eV to 0.88 eV the crystal is hyperbolic: ε₁ is negative for one polarisation and positive for another, and in both larger in size than ε₂. The loss matters least at 0.84 eV, where ε is −1.6 + 1.1i across c and 3.1 + 0.24i along c. Its lower end is set by the negative ε₁, and just beyond it ε is −5.2 + 5.3i across c. Its upper end is set by the negative ε₁, and just beyond it ε is −0.45 + 0.58i across c.", "The remaining notes are on the crystal's structure and ground state.", "The Pt ions lie on a symmetry axis and, by a rough count from the net moment, may have their d level partly filled. Uniform strains that split it led to no clearly lower state, but no run started from a Jahn–Teller distortion that alternates from ion to ion. So r²SCAN could have missed a gap that needs such a distortion, or an order of the orbitals or charges."]}, "run_times": {"this_property": ["r²SCAN single point with independent-particle optics (9 atoms, 1,440 k-points, 51 empty bands, spin-polarised): 9.7 min on 16 vCPUs (AMD EPYC)."]}}